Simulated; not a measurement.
{"formula": "KCu2NbSe4", "space_group": "Ama2", "property": "point defect", "of": {"defect": "W on Nb's site"}, "method": {"name": "HSE06 supercell at one k-point, with the atoms held where r²SCAN+rVV10 left them after a search in PBEsol, and corrected for its size", "program": "VASP 6.6.1, with our DFT code for the band gap and the permittivities, and pydefect 0.10.1 for the correction"}, "notes": ["Charges from +1 to −1 were calculated, in a supercell of 48 atoms whose images lie 9.5 Å apart. There, at one mean-value k-point, away from Γ, VASP relaxed twelve defect structures with PBEsol, and then, with r²SCAN+rVV10, the best at each charge that the defect held. A relaxation stops, often at its first step in the second functional, once it is predicted to gain under 4 meV more in the first or 8 meV in the second, and that gain is counted. One that runs out of steps may have up to 50 meV left. The size correction (after Kumagai and Oba) uses a static permittivity of 8.4 to 14.1 by axis.", "VASP then ran HSE06 on four of the defect's structures and on the perfect cell, with the atoms held. Those are the states that were stable in r²SCAN or might become so, with any other spin that lay lowest in PBEsol but that neither of the two could hold, and the hybrid hasn't tested any other charge. The valence-band top is the perfect cell's highest level, moved by r²SCAN's step from its k-point to the true top, and the gap of 2.2 eV is HSE06's by our DFT code.", "Where W has a partly filled d or f shell, its levels are less sure, since its structures and spins come from semilocal functionals, and a hybrid too can misplace such a shell.", "Each charge's spin was chosen at a k-point that splits degenerate levels, and in PBEsol unless another came close there, so a higher one may be the true one. Only the nearest neighbours are listed, so longer bonds may be left out.", "Spin–orbit coupling is left out, though it is strong in the 5d shell of W, so any level or spin that involves that shell is less sure.", "The remaining notes are on the crystal's structure and ground state.", "r²SCAN+rVV10 puts Cu's and Ag's filled d levels too high, so such a compound's gap is typically 0.6 to 1.1 eV too narrow, and can close."], "caution": "Some of these results are doubtful; see the notes after them.", "structure": {"cell": {"a": 7.62, "b": 18.814, "c": 5.639}, "sites": [["K", "4b", 0.25, 0.1822, 0], ["Cu", "4a", 0, 0, 0.2634], ["Cu", "4b", 0.25, 0.3929, 0.2453], ["Nb", "4b", 0.25, 0.3895, 0.7454], ["Se", "4b", 0.25, 0.2868, 0.4904], ["Se", "4b", 0.25, 0.4972, 0.4972], ["Se", "8c", 0.0089, 0.1076, 0.4964]], "relaxed_in": "r²SCAN+rVV10", "starting_structure": "a measured one from the Crystallography Open Database"}, "values": {"host_band_gap_eV": 2.21, "stable_charges": [1, 0, -1], "transition_levels": [{"charges": "+1/0", "above_valence_band_eV": 1.45, "below_conduction_band_eV": 0.76}, {"charges": "0/-1", "above_valence_band_eV": 2.13, "below_conduction_band_eV": 0.08}]}, "ground_state": {"method": "r²SCAN+rVV10", "program": "our DFT code", "energy_above_hull_meV_per_atom": 0, "magnetic_order": "none"}, "notes_on_the_results": {"notes": ["As the Fermi level rises through the gap, the defect's charge goes from +1 to 0, then −1. (+1/0) lies 1.45 eV above the valence-band top and 0.76 eV below the conduction-band bottom. (0/−1) lies 2.13 eV above the valence-band top and 0.08 eV below the conduction-band bottom.", "Counting from the valence-band top, the study from r²SCAN+rVV10's energies, in the same gap, has (+1/0) at 1.36 eV; (0/−1) unsettled at 2.08 eV. That study's energy at a charge of 0 isn't plain r²SCAN's, whose self-interaction tends to spread a carrier. The trapped electron's energy is taken from its orbital, as calculated in the same structure without that carrier.", "At a charge of +1, it has 4 Se at 2.33 to 2.40 Å and 4 Cu at 2.78 Å, where Nb had 4 Se at 2.41 to 2.46 Å and 4 Cu at 2.82 Å. At a charge of 0, with one unpaired electron and 78% of the atoms' spin on one W, it has 4 Se at 2.38 to 2.42 Å and 4 Cu at 2.80 Å, where Nb had 4 Se at 2.41 to 2.46 Å and 4 Cu at 2.82 Å. At a charge of −1, with two unpaired electrons and 75% of the atoms' spin on one W, it has 4 Se at 2.40 to 2.45 Å and 4 Cu at 2.79 to 2.82 Å, where Nb had 4 Se at 2.41 to 2.46 Å and 4 Cu at 2.82 Å.", "With self-interaction taken out, the study in r²SCAN traps an electron 0.85 eV from the conduction-band bottom, at a charge of 0. Methods can differ by half an eV or more on such a carrier, even on one structure.", "The level (0/−1) lies so near the conduction-band bottom that the charge −1 may not be stable."], "on_the_method": {"known_error": "Twenty donors' levels were 0.13 eV from measured ones on average, but the eight deeper than 0.1 eV were 0.3 off and the worst 1.2."}}, "run_times": {"this_property": ["Our DFT code, r²SCAN single point, 2 runs (16 atoms): 21 s (24 k-points) and 43 s (120 k-points) on 4 vCPUs (AMD EPYC).", "Our DFT code, r²SCAN single point with band energies (16 atoms, 24 k-points, bands at 50 k-points): 20 s on 16 vCPUs (AMD EPYC).", "Our DFT code, r²SCAN single point with band energies (16 atoms, 24 k-points, bands at 18 k-points): 38 s on 4 vCPUs (AMD EPYC).", "Our DFT code, HSE06 single point with band energies (16 atoms, 36 k-points, bands at 3 k-points): 4.2 min on 16 vCPUs (AMD EPYC).", "Our DFT code, r²SCAN single point with band energies (16 atoms, 48 k-points, bands at 4 k-points): 33 s on 4 vCPUs (Intel Xeon).", "Our DFT code, r²SCAN DFPT Γ-point phonons, permittivity and Born charges with their ground state (16 atoms, 48 k-points, further k-points of its own for the field's response): 1.9 min on 16 vCPUs (AMD EPYC).", "Our DFT code, r²SCAN DFPT Γ-point phonons with their ground state (16 atoms, 162 k-points): 2.4 min on 16 vCPUs (AMD EPYC).", "pydefect, finite-size charge corrections, 20 runs: 2 to 4 s each on 4 vCPUs (AMD EPYC), summing to 64 s.", "Its runs, timed or not, include those on the perfect crystal, and the semilocal search for the defect's structures."]}}